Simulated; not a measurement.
{"material": "amorphous SiO₂/largely crystalline HfO₂ with an oxide layer of 75% Zr and 25% B", "family": "dipole layers between amorphous silica and largely crystalline hafnia", "design": {"dopant": "B", "codopant": "Zr", "share": 75}, "added_cations_1e14_per_cm2": {"B": 1.81, "Zr": 5.44}, "method": "Learned potentials made this structure. NEP89 quenched the two films, and PET-MAD relaxed them, and then, with every mass set to 25 u, melted the middle of the stack at 5000 K, held it at 3200 K for 4.5 ps, cooled it to 1400 K in 9 ps and then to 100 K, and relaxed it. r²SCAN at 500 eV (PAW, Γ point, dipole correction) then relaxed it for up to 12 steps, towards 0.12 eV/Å. Atoms tagged 0 stayed where the potentials put them, and those tagged 2 moved as one body. The undoped stacks' and crystalline oxides' values were calculated beforehand in the DFT code, with the same PAW files. A threshold shift is the vacuum step of a blank, which is the same stack with a layer of HfO₂, less this stack's.", "check_against_measurements": "This method missed its check: for six elements, differences between mean shifts were 0.32 V off, where 0.25 was allowed and predicting no change gives 0.44. That supports a large change's direction, and not its size. The other quantities are unchecked. No measured shift was compared for B. No measured shift was compared for Zr.", "limits": "There is no silicon channel, gate metal or fixed charge, and the layer was put at the interface by hand. The potentials have no explicit long-range electrostatics. PET-MAD's energies favour large dipoles more than r²SCAN's do, so it probably exaggerates differences between layers. The slab's free faces can set its gap. The melt's height is fixed by an assumed volume for each oxide, which the added thickness mostly repeats.", "note": "This is one small glass. Its step scatters from glass to glass by 0.6 to 1.2 V, depending on the layer, so only the mean of many is a prediction. A state's shares are as the DFT code divides it among the atoms, and another division would give other shares.", "zero_of_the_shifts": "The blank only adds HfO₂ to HfO₂, which should shift nothing, yet its vacuum step lies 0.26 ± 0.05 V from that of the stack with no layer, for an unknown cause. So the zero of these shifts is unsure by about that much, and those from the blank were mostly more negative than the measured ones. This layer's mean shift is negative from the blank and positive from the stack with no layer, so the calculation doesn't show which way it moves a threshold.", "threshold_shift_of_all_cells_V": {"mean": -0.106, "standard_error": 0.074, "cells": 128, "mean_from_the_stack_with_no_layer": 0.158}, "r2SCAN": {"vacuum_step_hafnia_less_silica_eV": -2.149, "slab_gap_eV": 3.958, "highest_filled_state_shares": {"Si": 0.02, "O": 0.96, "Hf": 0.0, "Zr": 0.01, "B": 0.0}, "lowest_empty_state_shares": {"Si": 0.0, "O": 0.41, "Hf": 0.57, "Zr": 0.02, "B": 0.0}, "threshold_shift_V": 0.308, "largest_force_left_eV_per_angstrom": 0.107, "dopants": {"B": {"effective_coordination_number": 2.99, "oxygen_bond_angstrom": 1.371, "share_of_its_oxygens_on_Si": 0.5, "share_of_its_oxygens_on_Hf": 0.33}, "Zr": {"effective_coordination_number": 4.86, "oxygen_bond_angstrom": 2.057, "share_of_its_oxygens_on_Si": 0.37, "share_of_its_oxygens_on_Hf": 0.67}}, "Si_O_Si_bridges": 41, "oxygens_on_one_Si": 14, "O_O_bonds": 0}, "structure_from_the_learned_potentials": {"cell_angstrom": [10.5, 10.5, 29.0], "elements": "Si O O O O Si Si O O O Si O Si O O Si Si O Si Si O O O O O O O Si O O Si O O O O O O O Si O Si Si O O Si O Si O O O O Si O O O O Si O O O Si O O Si O O Si O O Si Si Si O O O O Hf O O Hf Hf O O O O O Hf O O O O O Hf O O O Hf O O O O O O Hf O O Hf Hf Hf O O O O O Hf O O Hf Hf Hf O O Hf O O Hf O O O O Hf Hf O O Hf O Hf O Hf Hf O Hf Hf O O O O O O Zr O O Zr O Zr O O B O O B Zr Zr O Zr O O", "tags": "11111010010010001101010101001101001111001001101010010010000111100101101111211121121112111212112221221111212212122111111222222121212211222212222211111111111111111111111", "positions_angstrom": [[0.043, 1.806, 11.794], [7.194, 6.007, 12.358], [2.869, 9.073, 11.141], [0.916, 9.132, 14.475], [0.031, 3.813, 14.976], [1.683, 9.349, 5.944], [9.155, 6.9, 9.649], [3.358, 4.165, 8.54], [4.925, 0.256, 5.701], [8.388, 8.229, 10.128], [9.61, 0.079, 6.128], [5.833, 0.377, 8.168], [4.726, 2.597, 11.051], [0.012, 7.313, 8.82], [5.95, 8.423, 5.372], [5.747, 9.278, 8.438], [7.808, 1.8, 10.033], [1.284, 2.727, 11.31], [7.364, 8.308, 6.216], [4.457, 2.532, 14.105], [2.105, 6.207, 7.787], [1.641, 4.763, 12.938], [8.967, 1.576, 5.95], [9.184, 4.189, 12.911], [4.511, 8.769, 7.493], [5.815, 8.969, 9.997], [7.072, 8.589, 7.799], [4.584, 9.181, 5.899], [9.212, 2.094, 10.865], [0.412, 8.353, 11.627], [1.116, 0.447, 8.249], [4.762, 1.973, 12.577], [8.209, 4.13, 6.64], [3.106, 8.949, 5.221], [0.69, 0.337, 11.962], [3.429, 6.681, 9.963], [7.625, 0.223, 10.442], [7.058, 8.704, 12.311], [8.014, 2.541, 6.872], [8.266, 6.064, 8.541], [7.259, 9.184, 10.763], [0.682, 6.831, 7.415], [0.907, 7.991, 6.337], [10.046, 0.7, 16.174], [6.268, 7.313, 12.733], [1.533, 2.036, 8.234], [8.388, 0.833, 16.158], [8.243, 2.182, 8.444], [1.61, 4.985, 10.231], [2.145, 10.183, 7.256], [6.48, 2.259, 6.464], [1.301, 9.596, 11.104], [10.131, 0.107, 7.686], [10.202, 5.732, 6.76], [2.917, 2.922, 14.477], [7.892, 6.78, 6.047], [8.597, 5.654, 6.991], [3.987, 2.076, 7.274], [8.492, 9.428, 5.808], [9.412, 5.996, 10.996], [2.096, 4.11, 11.52], [3.755, 3.933, 11.399], [6.345, 2.545, 10.503], [5.31, 1.259, 6.905], [0.48, 10.253, 5.25], [3.794, 1.951, 9.847], [3.064, 2.584, 8.472], [1.153, 10.201, 9.633], [4.958, 7.351, 11.837], [2.675, 5.5, 9.107], [3.436, 7.536, 11.375], [8.779, 5.699, 12.473], [4.905, 0.877, 18.278], [5.499, 4.052, 19.111], [1.965, 9.274, 21.966], [9.144, 6.314, 18.295], [7.712, 8.531, 17.103], [7.865, 4.584, 15.268], [8.964, 9.274, 21.964], [5.371, 9.548, 19.342], [2.084, 8.124, 19.85], [3.715, 8.948, 23.778], [1.646, 9.399, 18.397], [2.194, 6.653, 18.29], [0.227, 0.11, 20.227], [1.961, 1.301, 21.764], [0.535, 2.59, 16.74], [0.04, 1.987, 18.608], [3.65, 5.347, 20.15], [5.464, 4.022, 21.964], [8.02, 2.72, 19.597], [8.965, 4.026, 21.967], [5.531, 6.038, 19.517], [3.688, 5.974, 15.641], [3.714, 1.255, 23.718], [0.213, 6.507, 23.729], [3.716, 10.387, 22.248], [6.628, 3.406, 16.827], [7.215, 6.506, 23.724], [1.966, 4.026, 21.963], [0.337, 4.755, 20.027], [6.798, 7.935, 19.204], [3.468, 10.134, 20.121], [8.839, 7.523, 19.833], [0.217, 3.696, 23.777], [5.325, 9.085, 17.289], [5.464, 7.802, 23.354], [0.213, 10.389, 22.249], [9.444, 5.92, 16.028], [7.213, 3.696, 23.779], [2.117, 1.065, 17.072], [0.214, 8.95, 23.777], [8.962, 1.302, 21.767], [9.615, 4.093, 17.281], [2.149, 4.575, 19.081], [4.773, 1.253, 15.12], [2.644, 2.716, 19.375], [8.936, 0.772, 19.507], [9.07, 4.395, 19.185], [8.964, 7.802, 23.355], [8.966, 6.553, 21.77], [3.716, 6.506, 23.726], [5.464, 2.55, 23.354], [5.462, 1.301, 21.768], [0.214, 1.256, 23.72], [1.878, 0.922, 19.339], [7.212, 8.947, 23.778], [5.343, 6.188, 17.488], [5.462, 6.549, 21.77], [0.869, 6.317, 15.341], [8.964, 2.551, 23.353], [1.963, 7.803, 23.358], [8.088, 2.197, 15.327], [7.496, 5.501, 20.103], [0.215, 5.141, 22.255], [5.465, 9.272, 21.962], [3.715, 5.14, 22.253], [7.215, 1.255, 23.725], [3.704, 7.375, 17.144], [7.215, 5.138, 22.252], [1.963, 6.553, 21.773], [1.964, 2.551, 23.35], [7.216, 10.389, 22.251], [3.714, 3.697, 23.778], [7.705, 9.957, 15.723], [4.196, 7.799, 19.321], [9.402, 6.599, 13.702], [7.562, 6.8, 16.221], [0.226, 7.77, 20.2], [5.894, 5.538, 15.514], [9.717, 8.099, 16.467], [2.934, 8.993, 16.162], [3.982, 0.219, 16.553], [5.867, 7.085, 14.278], [0.736, 9.404, 16.38], [2.589, 7.065, 12.68], [7.033, 0.076, 20.095], [9.958, 3.426, 13.743], [10.226, 2.158, 13.355], [5.312, 3.88, 14.46], [7.538, 3.361, 15.801], [6.261, 2.427, 18.581], [0.79, 7.504, 13.399], [1.887, 4.045, 17.039], [2.19, 4.775, 14.901], [7.894, 1.094, 17.689], [8.898, 9.294, 18.677]]}, "structure_after_r2SCAN": {"cell_angstrom": [10.5, 10.5, 29.0], "elements": "Si O O O O Si Si O O O Si O Si O O Si Si O Si Si O O O O O O O Si O O Si O O O O O O O Si O Si Si O O Si O Si O O O O Si O O O O Si O O O Si O O Si O O Si O O Si Si Si O O O O Hf O O Hf Hf O O O O O Hf O O O O O Hf O O O Hf O O O O O O Hf O O Hf Hf Hf O O O O O Hf O O Hf Hf Hf O O Hf O O Hf O O O O Hf Hf O O Hf O Hf O Hf Hf O Hf Hf O O O O O O Zr O O Zr O Zr O O B O O B Zr Zr O Zr O O", "tags": "11111010010010001101010101001101001111001001101010010010000111100101101111211121121112111212112221221111212212122111111222222121212211222212222211111111111111111111111", "positions_angstrom": [[0.101, 1.746, 11.712], [7.199, 5.992, 12.385], [2.931, 9.047, 11.152], [0.999, 9.09, 14.244], [0.061, 3.868, 14.789], [1.683, 9.349, 5.944], [9.149, 6.92, 9.621], [3.358, 4.165, 8.54], [4.925, 0.256, 5.701], [8.403, 8.257, 10.102], [9.61, 0.079, 6.128], [5.833, 0.377, 8.168], [4.753, 2.588, 10.971], [0.012, 7.313, 8.82], [5.95, 8.423, 5.372], [5.747, 9.278, 8.438], [7.827, 1.8, 10.012], [1.349, 2.647, 11.208], [7.364, 8.308, 6.216], [4.475, 2.504, 13.953], [2.105, 6.207, 7.787], [1.609, 4.729, 12.816], [8.967, 1.576, 5.95], [9.208, 4.118, 12.723], [4.511, 8.769, 7.493], [5.82, 8.976, 9.999], [7.072, 8.589, 7.799], [4.584, 9.181, 5.899], [9.264, 2.042, 10.809], [0.488, 8.276, 11.508], [1.116, 0.447, 8.249], [4.767, 1.903, 12.454], [8.209, 4.13, 6.64], [3.106, 8.949, 5.221], [0.716, 0.272, 11.925], [3.456, 6.654, 9.955], [7.613, 0.241, 10.446], [7.109, 8.716, 12.29], [8.014, 2.541, 6.872], [8.266, 6.064, 8.541], [7.27, 9.2, 10.739], [0.682, 6.831, 7.415], [0.907, 7.991, 6.337], [10.116, 0.665, 15.886], [6.311, 7.344, 12.705], [1.533, 2.036, 8.234], [8.457, 0.779, 15.831], [8.243, 2.182, 8.444], [1.589, 4.967, 10.189], [2.145, 10.183, 7.256], [6.48, 2.259, 6.464], [1.364, 9.555, 11.068], [10.131, 0.107, 7.686], [10.202, 5.732, 6.76], [2.921, 2.835, 14.334], [7.892, 6.78, 6.047], [8.597, 5.654, 6.991], [3.987, 2.076, 7.274], [8.492, 9.428, 5.808], [9.397, 6.008, 10.954], [2.108, 4.056, 11.434], [3.77, 3.916, 11.338], [6.374, 2.572, 10.458], [5.31, 1.259, 6.905], [0.48, 10.253, 5.25], [3.809, 1.923, 9.81], [3.064, 2.584, 8.472], [1.216, 10.177, 9.611], [5.023, 7.333, 11.788], [2.675, 5.5, 9.107], [3.499, 7.508, 11.355], [8.779, 5.645, 12.403], [5.012, 0.812, 18.002], [5.628, 4.0, 18.823], [2.092, 9.227, 21.652], [9.326, 6.248, 18.043], [7.809, 8.484, 16.784], [7.924, 4.529, 14.991], [9.09, 9.227, 21.651], [5.498, 9.496, 19.055], [2.212, 8.077, 19.569], [3.842, 8.9, 23.465], [1.783, 9.345, 18.117], [2.32, 6.606, 18.031], [0.344, 0.063, 19.922], [2.087, 1.254, 21.451], [0.618, 2.528, 16.452], [0.158, 1.93, 18.32], [3.776, 5.292, 19.855], [5.591, 3.975, 21.651], [8.123, 2.648, 19.294], [9.092, 3.979, 21.654], [5.65, 5.981, 19.223], [3.791, 5.94, 15.425], [3.84, 1.208, 23.405], [0.34, 6.46, 23.416], [3.842, 10.34, 21.934], [6.681, 3.353, 16.528], [7.341, 6.459, 23.41], [2.092, 3.978, 21.649], [0.461, 4.685, 19.745], [6.935, 7.893, 18.876], [3.592, 10.1, 19.828], [8.978, 7.495, 19.525], [0.344, 3.649, 23.464], [5.407, 9.023, 17.006], [5.591, 7.754, 23.041], [0.34, 10.342, 21.935], [9.548, 5.832, 15.797], [7.34, 3.649, 23.466], [2.202, 1.015, 16.8], [0.34, 8.902, 23.464], [9.089, 1.255, 21.454], [9.655, 3.981, 17.038], [2.264, 4.527, 18.803], [4.894, 1.262, 14.956], [2.778, 2.673, 19.066], [9.057, 0.713, 19.182], [9.178, 4.332, 18.933], [9.09, 7.755, 23.042], [9.092, 6.506, 21.457], [3.842, 6.458, 23.413], [5.59, 2.503, 23.04], [5.588, 1.254, 21.454], [0.34, 1.208, 23.407], [1.995, 0.888, 19.05], [7.339, 8.9, 23.465], [5.437, 6.135, 17.232], [5.589, 6.502, 21.457], [1.006, 6.291, 15.199], [9.091, 2.503, 23.04], [2.09, 7.756, 23.045], [8.128, 2.142, 15.012], [7.608, 5.447, 19.807], [0.341, 5.094, 21.942], [5.592, 9.225, 21.649], [3.842, 5.092, 21.94], [7.342, 1.207, 23.412], [3.812, 7.357, 16.87], [7.342, 5.09, 21.939], [2.09, 6.506, 21.46], [2.091, 2.503, 23.037], [7.342, 10.341, 21.938], [3.841, 3.649, 23.465], [7.789, 9.901, 15.387], [4.325, 7.754, 19.06], [9.46, 6.499, 13.631], [7.673, 6.692, 16.045], [0.35, 7.754, 19.931], [5.993, 5.502, 15.307], [9.792, 8.056, 16.173], [3.008, 8.945, 15.886], [4.063, 0.155, 16.292], [5.898, 7.2, 14.253], [0.81, 9.371, 16.13], [2.682, 6.981, 12.654], [7.165, 0.008, 19.798], [10.007, 3.42, 13.583], [10.311, 2.14, 13.266], [5.297, 3.879, 14.245], [7.594, 3.305, 15.507], [6.362, 2.368, 18.276], [0.847, 7.414, 13.262], [1.958, 4.001, 16.791], [2.314, 4.76, 14.727], [7.982, 1.036, 17.371], [9.034, 9.253, 18.353]]}, "run_times": ["melt and quench of 2 cells with the learned potential PET-MAD, 64 runs (167 atoms): 2,121 to 6,222 s each on 4 vCPUs (AMD EPYC, Intel Xeon).", "r²SCAN relaxation, 128 runs (167 atoms): 126 to 1,137 s each on 16 vCPUs (AMD EPYC, Intel Xeon).", "HSE06 single point, 4 runs (167 atoms): 639 to 1,405 s each on 16 vCPUs (AMD EPYC, Intel Xeon)."]}